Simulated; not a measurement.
{"formula": "PuS3", "space_group": "P2_1/m", "property": "magnetic ground state among collinear orders", "method": {"name": "r²SCAN+rVV10", "program": "dft", "known_error": "On compounds of Ce, Yb and the actinides in our tests, it told rightly whether a magnet has a net moment or is an antiferromagnet in 29 of 41, and gave moments to 30 of 43 that have no magnetic order."}, "notes": ["The moments are spins alone, and a site's is that within a sphere whose radius is about 0.4 of its atom's shortest bond.", "A label such as S1 counts that element's sites, in the structure's order.", "A partly filled 5f shell has several states in r²SCAN, and a calculation can end in one that is up to 0.1 eV per atom above the lowest, with another gap and another ranking of the magnetic orders.", "The moments on plutonium are the spins alone, without the orbital moment, which opposes the spin and is usually as large or larger. The real moments on plutonium, and their order, may be quite different, or they may vanish. With five 5f electrons plutonium's real moment is about 1 μB at most, and with six it is zero, so a larger spin here doesn't mean a larger real moment.", "r²SCAN puts the filled 5f levels of plutonium too high and the empty ones too low, so the real gap may be much wider than r²SCAN's."], "caution": "Some of these results are doubtful; see the notes after them.", "structure": {"cell": {"a": 5.405, "b": 3.972, "c": 8.829, "beta": 97.57}, "sites": [["Pu", "2e", 0.2186, 0.25, 0.3508], ["S", "2e", 0.0164, 0.25, 0.83], ["S", "2e", 0.6391, 0.25, 0.838], ["S", "2e", 0.734, 0.25, 0.4276]], "relaxed_in": "r²SCAN+rVV10", "starting_structure": "a calculated one from the Alexandria database"}, "values": {"magnetic_order": "ferromagnetic", "kind_of_order_is_decided_in_this_method": false, "net_moment_μB_per_formula_unit": 4.0, "magnetisation_T": 0.5, "site_moments_μB": {"Pu": 4.08, "S1": -0.07, "S2": -0.08, "S3": -0.1}, "list_of_orders_from_another_structure_or_filling": [{"order": "spins opposed in all of the Pu–Pu pairs at 3.98 Å, half at 4.25 Å, none at 5.40 Å and half at 6.62 Å", "energy_meV_per_magnetic_atom": -0.9}, {"order": "spins opposed in none of the Pu–Pu pairs at 3.98 Å, none at 4.25 Å, none at 5.40 Å and all at 6.62 Å", "energy_meV_per_magnetic_atom": -0.6}, {"order": "parallel spins", "energy_meV_per_magnetic_atom": 0}, {"order": "spins opposed in half of the Pu–Pu pairs at 3.98 Å, 1/4 at 4.25 Å, half at 5.40 Å and 1/4 at 6.62 Å", "energy_meV_per_magnetic_atom": 1.0}, {"order": "spins opposed in all of the Pu–Pu pairs at 3.98 Å, half at 4.25 Å, all at 5.40 Å and half at 6.62 Å", "energy_meV_per_magnetic_atom": 7.6}]}, "ground_state": {"method": "r²SCAN+rVV10", "program": "dft", "energy_above_hull_meV_per_atom": 7}, "notes_on_the_results": {"notes": ["By their coarse meshes of k-points, the list's energies can be several meV off.", "The runs in the list of orders had another structure, spin state or filling of the orbitals than the ground state, so their energies don't measure the coupling of its spins.", "The magnetic order is undecided, since an order that lay near or below parallel spins in rougher runs has no final run on this structure. The values are for the lowest that has one. The pairs that S bridges at over 140° are Pu–S–Pu at 5.40 Å (152°).", "This is the lowest state found from 11 collinear starts. The list's distances and energies, per Pu, are from rougher runs with fewer k-points, on the structure to which parallel spins first relaxed. With the two compared states relaxed and with the full k-points, the best other state (spins opposed in half of the pairs at 3.98 Å, 1/4 at 4.25 Å, half at 5.40 Å and 1/4 at 6.62 Å) lies 24 meV per Pu higher. The list leaves out further states, from +5.8 up.", "Parallel spins gain 26 meV per Pu by a distortion that changes the crystal's symmetry, to which an opposed order led. Much of that gain may come from another filling of the f orbitals, and not from the atoms' moves.", "A distortion to a lower symmetry shifts atoms by up to 0.03 Å, which is averaged out in the structure that is given. Before that averaging, Pu has 8 S at 2.75 to 2.79 Å.", "Another order, which lay 0.9 meV per Pu below parallel spins in the rougher runs, has no final run on this state's structure. So their lead may be smaller.", "A further run with spin–orbit coupling isn't counted, since we couldn't show that it has the same state of the electrons.", "The bands are those of the cell of 32 atoms that gives the energy. It is made of copies or near copies of a smaller one, of 8 atoms, but a fresh run in that ended 8.0 meV per atom higher, with no gap on its own k-mesh. Such a difference can come from another state of the electrons, from a slight distortion that is lost, or from the k-mesh.", "A further start on the same structure and k-points, with the DFT code's light search for a lower state, ended at the same energy. That search tries few states, and is no full test of this one's stability, so there may be a lower one, with other bands."]}}